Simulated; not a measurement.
{"formula": "Zn2(O2)(SeO4)2", "space_group": "P2_1/c", "property": "Bader charges", "method": {"name": "r²SCAN, with Bader's analysis of the density", "program": "our DFT code", "known_error": "In our tests on over 100 crystals, our DFT code's and VASP's mean charges of an element differed by 0.01 e in the median, and by about 0.3 e at most, in perchlorates, where our DFT code's match a calculation with all the electrons."}, "notes": ["Sites are numbered by element in the order of the structure's list, and are given only where an element's atoms differ by 0.05 e or more.", "A Bader charge is not an oxidation state: in a salt it's usually smaller, and in an alloy it also counts how the atoms share the space.", "Our own script averages the atoms' charges, and gives any maximum of the density on a bond between two like atoms of a non-metal or metalloid to those atoms.", "The remaining notes are on the crystal's structure and ground state.", "Where the moments lie on non-metals, the gap in r²SCAN can be far narrower than a hybrid functional's.", "r²SCAN can choose the wrong magnetic order, or give one to a crystal that really has none."], "caution": "The crystal's structure or ground state is in some doubt; see the notes after the results.", "values": {"mean_charges_e": {"Zn": 1.46, "Se": 3.05, "O": -0.9}, "charges_of_unlike_sites_e": {"O1": -1.11, "O2": -1.12, "O3": -1.15, "O4": -1.1, "O5": -0.01}, "mean_basin_volumes_Å3": {"Zn": 11.0, "Se": 8.1, "O": 16.5}}, "structure": {"cell": {"a": 5.469, "b": 8.706, "c": 10.029, "beta": 121.5}, "sites": [["Zn", "4e", 0.1134, 0.2368, 0.0828], ["Se", "4e", 0.2455, 0.5993, 0.2621], ["O", "4e", 0.0111, 0.5931, 0.3177], ["O", "4e", 0.1716, 0.7407, 0.1372], ["O", "4e", 0.2397, 0.0651, 0.6828], ["O", "4e", 0.4317, 0.1311, 0.0861], ["O", "4e", 0.4766, 0.5676, -0.0004]], "relaxed_in": "r²SCAN", "starting_structure": "a calculated one from the Alexandria database"}, "ground_state": {"method": "r²SCAN", "program": "our DFT code", "energy_above_hull_meV_per_atom": 46, "magnetic_order": "ferromagnetic", "kind_of_order_is_decided_in_this_method": false}, "notes_on_the_results": {"notes": ["The remaining notes are on the crystal's structure and ground state.", "The magnetic order is undecided, since the lowest states are too close to rank with confidence."]}, "run_times": {"this_property": ["Our DFT code, r²SCAN single point with Bader charges (28 atoms, 90 k-points, spin-polarised): 42 s on 16 vCPUs (AMD EPYC)."]}}